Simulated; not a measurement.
{"formula": "Rb3NbBr6", "space_group": "P2_1/c", "property": "orbital make-up of the electronic states", "method": {"name": "r²SCAN+rVV10, with Löwdin's projections of the states", "program": "our DFT code", "known_error": "In our tests on 61 crystals, our DFT code and VASP agreed within 0.05 eV on a centre and 1 point on a share nine times in ten, but another choice of orbitals often changes a share by 10 to 60% of itself, and typically moves a centre by 0.1 eV, or by 0.3 for an early metal's d and 0.7 for a metal's p."}, "notes": ["Our DFT code projects the states on free atoms' orbitals, made orthogonal by Löwdin's method, and our own script averages over energy, so counts and shares are approximate.", "A shell's centre is the mean energy of the middle 80% of its filled states, over all its element's atoms, and its marks are the means around their 10% and 90% points. Its count includes its share of the bonds, so a formally empty shell has one too.", "Energies are from the valence-band top, and states are counted down to −17 eV. A shell may have gaps between its marks, so its centre is a mean and needn't be a level. Weight in a distant band can pull a mark far out, and the centre too.", "The shares of the highest filled and the lowest empty state are means over any states that are degenerate with them. Those within 0.3 eV can differ, since a flatter band nearby can outweigh that state.", "The rest of the states lies in shells that aren't named, such as most elements' outer s, or in no orbital, as between the atoms. Most metals' empty p shells aren't projected on, so their neighbours' counts and shares take in part of that weight.", "These states are calculated without spin–orbit coupling, which would split Br 4p and Rb 4p.", "The remaining notes are on the crystal's structure and ground state.", "Without a U, the gap in r²SCAN+rVV10 of a compound with moments on an open d shell can be several times too narrow.", "r²SCAN+rVV10 can choose the wrong magnetic order, or give one to a crystal that really has none."], "caution": "The crystal's structure or ground state is in some doubt; see the notes after the results.", "values": {"filled_shells": {"Rb 4p": {"electrons_per_atom": 6.0, "centre_eV": -11.23, "lower_mark_eV": -11.3, "upper_mark_eV": -11.2}, "Nb 4d": {"electrons_per_atom": 3.7, "centre_eV": null, "lower_mark_eV": null, "upper_mark_eV": 0.0}, "Br 4p": {"electrons_per_atom": 5.6, "centre_eV": -3.29, "lower_mark_eV": -4.4, "upper_mark_eV": -2.4}}, "shares_within_0.3_eV_of_the_valence_band_top_percent": {"Nb 4d": 74, "Br 4p": 22, "the rest": 4}, "shares_within_0.3_eV_of_the_conduction_band_bottom_percent": {"Nb 4d": 79, "Br 4p": 17, "the rest": 4}, "shares_of_the_highest_filled_state_percent": {"Nb 4d": 73, "Br 4p": 24, "the rest": 2}, "shares_of_the_lowest_empty_state_percent": {"Nb 4d": 79, "Br 4p": 17, "the rest": 4}}, "structure": {"cell": {"a": 7.52, "b": 8.43, "c": 13.545, "beta": 123.33}, "sites": [["Rb", "2a", 0, 0, 0], ["Rb", "4e", 0.298, 0.094, 0.7579], ["Nb", "2d", 0.5, 0, 0.5], ["Br", "4e", 0.1701, 0.0282, 0.2794], ["Br", "4e", 0.2536, 0.6567, 0.0513], ["Br", "4e", 0.4078, 0.2228, 0.0558]], "relaxed_in": "r²SCAN+rVV10", "starting_structure": "a calculated one from the Alexandria database"}, "ground_state": {"method": "r²SCAN+rVV10", "program": "our DFT code", "energy_above_hull_meV_per_atom": 44, "magnetic_order": "antiferromagnetic", "kind_of_order_is_decided_in_this_method": false}, "notes_on_the_results": {"notes": ["Part of Nb 4d lies far down, among the s bands, which pull its lower mark down to −7.4 eV, and can pull its centre too, which comes out at −2.59 eV, so neither is given as a value.", "The highest energy at which Rb 4p holds most of the states is −11.12 eV, and the next band begins 6.00 eV above that.", "The remaining notes are on the crystal's structure and ground state.", "The magnetic order is undecided, since the lowest states are too close to rank with confidence. The spins lie 7.5 Å or more apart and hardly couple, so they would be paramagnetic at all but the lowest temperatures.", "The gap depends on the order: in r²SCAN+rVV10 and on the same k-points, another state, with a net moment of 2.0 μB per formula unit, has a gap that is 0.09 eV narrower."]}, "run_times": {"this_property": ["Our DFT code, r²SCAN+rVV10 single point with density of states (20 atoms, 48 k-points, 280-point k-mesh for the density of states, spin-polarised): 4.3 min on 16 vCPUs (Intel Xeon)."]}}